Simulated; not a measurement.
{"formula": "BeO", "space_group": "P6_3mc", "property": "a dopant's or impurity's charge states, levels and formation energy", "of": {"defect": "C on Be's site"}, "series": ["Guests on Be's site in BeO (P6_3mc)", "C on Be's site in different crystals"], "results": {"r²SCAN": {"method": {"name": "r²SCAN supercell at one k-point, searched from several starting structures in PBEsol, corrected for its size, and set against HSE06's band edges, with the energies of the states that are stable or nearly so from a larger supercell of 224 atoms", "program": "VASP 6.6.1 for the supercells and the alignment of the band edges, and our DFT code for the host's permittivities, gap in HSE06 and competing phases, with our own scripts for the search, the relaxations and the size correction", "known_error": "As it's run here, against 16 measured levels of s and p elements on a site (12 in Si or Ge), this method was 0.09 eV off on average, or 7% of the gap (34% at worst), where guessing mid-gap is 31% off. That passed our mark. It gave no value for 2 more. The tests of the method as it's run here weren't blind: the calculation, and our rules for which values count, were refined after results on those cases had been seen, though nothing was fitted to them. Formation energies were checked only for 8 interstitial 3d metals in Si, and were 0.43 eV (16%) from measured ones on average, and mostly too low.", "formation_energies": "They are VASP's, all lowered by 0.02 eV, which is our DFT code's difference from it on single points at a charge of +2, each with its own elements. That is because VASP's PAW files here are lighter."}, "values": {"host_band_gap_in_HSE06_eV": 9.56, "stable_charges": [2, 0, -2, -3, -4], "further_charges_may_be_stable": true, "transition_levels": [{"charges": "+2/0", "above_valence_band_eV": 5.01, "below_conduction_band_eV": 4.55}, {"charges": "0/-2", "above_valence_band_eV": 5.98, "below_conduction_band_eV": 3.59}, {"charges": "-2/-3", "above_valence_band_eV": 7.16, "below_conduction_band_eV": 2.41}, {"charges": "-3/-4", "above_valence_band_eV": 8.01, "below_conduction_band_eV": 1.55}], "formation_energy_with_fermi_level_at_valence_band_top_eV": {"+2": -3.44, "+1": 1.58, "0": 6.58, "-1": 12.58, "-2": 18.54, "-3": 25.7, "-4": 33.71}, "formation_energy_with_fermi_level_in_mid_gap_eV": 6.12, "growth_for_these_energies": {"favours_the_defect": "most", "chemical_potentials_from_elements_at_0_K_eV": {"C": 0.0, "Be": -3.79}, "in_equilibrium_with": ["elemental C", "solid BeCO₃ from our own calculations"]}, "unpaired_electrons": {"+2": 0, "0": 0, "-2": 0, "-3": 1, "-4": 0}, "capture_of_a_carrier": {"charge_before": 0, "captures": "hole", "zero_phonon_line_eV": 5.0, "relaxation_energy_eV": 2.79, "mean_phonon_energy_meV": 98, "huang_rhys_factor": 28.4, "classical_barrier_to_nonradiative_capture_eV": 0.44, "emission_peak_if_radiative_eV": 2.22, "emission_width_at_300_K_eV": 1.26}}, "bader_charges": {"method": "Bader's partition of r²SCAN's density in our DFT code, on VASP's structures and spins, in units of e. They are usually much smaller than formal charges.", "by_the_cell's_charge": {"+2": {"guest": 1.99, "atom_that_it_replaces": 1.76, "nearest_neighbours": [{"element": "O", "count": 4, "mean_charge": -1.39, "in_the_perfect_crystal": -1.76}]}, "0": {"guest": 0.78, "atom_that_it_replaces": 1.76, "nearest_neighbours": [{"element": "O", "count": 3, "mean_charge": -1.44, "in_the_perfect_crystal": -1.76}]}, "−2": {"guest": -0.33, "atom_that_it_replaces": 1.76, "nearest_neighbours": [{"element": "O", "count": 1, "mean_charge": -1.44, "in_the_perfect_crystal": -1.76}]}, "−3": {"guest": -1.08, "atom_that_it_replaces": 1.76, "nearest_neighbours": [{"element": "Be", "count": 2, "mean_charge": 1.72, "in_the_perfect_crystal": 1.76}, {"element": "O", "count": 1, "mean_charge": -1.44, "in_the_perfect_crystal": -1.76}]}, "−4": {"guest": -1.83, "atom_that_it_replaces": 1.76, "nearest_neighbours": [{"element": "Be", "count": 4, "mean_charge": 1.72, "in_the_perfect_crystal": 1.76}, {"element": "O", "count": 1, "mean_charge": -1.49, "in_the_perfect_crystal": -1.76}]}}}, "second_code": {"method": "Our DFT code repeated the stable states in r²SCAN as single points on VASP's structures and spins, with its own PAW files and its own energies of the elements. It then searched each for a lower electronic state, with the spin free and the atoms held. The structures, the band edges, any change in a larger supercell and any hydrogen-like estimate are taken from the first calculation, so those aren't checked.", "levels_above_valence_band": {"(+2/0)": {"VASP_eV": 5.01, "dft_eV": 5.02, "difference_as_percent_of_the_gap": 0.1}, "(0/−2)": {"VASP_eV": 5.98, "dft_eV": 5.95, "difference_as_percent_of_the_gap": -0.3}, "(−2/−3)": {"VASP_eV": 7.16, "dft_eV": 7.16, "difference_as_percent_of_the_gap": 0.1}, "(−3/−4)": {"VASP_eV": 8.01, "dft_eV": 8.03, "difference_as_percent_of_the_gap": 0.2}}, "formation_energy_from_the_elements_in_mid_gap": {"VASP_eV": 9.92, "dft_eV": 9.91, "difference_as_percent": -0.2}, "search_by_charge": {"+2": "It found no state more than 0.05 eV lower.", "0": "It found no state more than 0.05 eV lower.", "−2": "It found no state more than 0.05 eV lower.", "−3": "It found no state more than 0.05 eV lower.", "−4": "It found no state more than 0.05 eV lower."}}, "g0w0": {"method": "Our DFT code ran G₀W₀ from r²SCAN, without spin–orbit coupling, on the host's own cell, with a k-mesh of 5×5×3, and on the defect's closed shells, with the supercell's 104 sites and one k-point. A closed shell's quasiparticle gives the level with the atoms held, and our own code corrects that for the cell's size, taking its charge as a point. VASP's energy of the relaxation that follows is added where an electron leaves, and subtracted where one arrives. A level that takes several electrons at once is the mean of its steps. These levels weren't converged in the cell's size or checked against measurements, and a d or f level can depend strongly on the functional from which G₀W₀ starts.", "host's_gap_eV": 11.27, "levels": {"(+2/0)": {"r²SCAN's_level_as_percent_of_HSE06's_gap": 52, "G₀W₀'s_level_above_its_valence_band_eV": 5.93, "as_percent_of_its_gap": 53, "steps": [{"from_charge": 2, "to_charge": 1, "G₀W₀'s_level_with_the_atoms_held_eV": 10.15, "r²SCAN's_relaxation_energy_eV": 4.06, "change_in_a_larger_supercell_eV": 0.07}, {"from_charge": 0, "to_charge": 1, "G₀W₀'s_level_with_the_atoms_held_eV": 2.96, "r²SCAN's_relaxation_energy_eV": 2.79, "change_in_a_larger_supercell_eV": -0.05}]}, "(0/−2)": {"r²SCAN's_level_as_percent_of_HSE06's_gap": 62, "G₀W₀'s_level_above_its_valence_band_eV": 7.01, "as_percent_of_its_gap": 62, "steps": [{"from_charge": 0, "to_charge": -1, "G₀W₀'s_level_with_the_atoms_held_eV": 11.46, "r²SCAN's_relaxation_energy_eV": 4.15, "change_in_a_larger_supercell_eV": -0.04}, {"from_charge": -2, "to_charge": -1, "G₀W₀'s_level_with_the_atoms_held_eV": 5.05, "r²SCAN's_relaxation_energy_eV": 1.78, "change_in_a_larger_supercell_eV": -0.06}]}, "(−2/−3)": {"r²SCAN's_level_as_percent_of_HSE06's_gap": 75, "G₀W₀'s_level_above_its_valence_band_eV": 8.11, "as_percent_of_its_gap": 72, "steps": [{"from_charge": -2, "to_charge": -3, "G₀W₀'s_level_with_the_atoms_held_eV": 9.85, "r²SCAN's_relaxation_energy_eV": 1.52, "change_in_a_larger_supercell_eV": -0.22}]}, "(−3/−4)": {"r²SCAN's_level_as_percent_of_HSE06's_gap": 84, "G₀W₀'s_level_above_its_valence_band_eV": 8.79, "as_percent_of_its_gap": 78, "steps": [{"from_charge": -4, "to_charge": -3, "G₀W₀'s_level_with_the_atoms_held_eV": 6.07, "r²SCAN's_relaxation_energy_eV": 2.66, "change_in_a_larger_supercell_eV": 0.06}]}}}}, "HSE06": {"method": {"name": "HSE06 supercell at one k-point, with the atoms relaxed from where r²SCAN left them after a search in PBEsol, and corrected for its size, with r²SCAN's changes of energy in a larger supercell of 224 atoms", "program": "Our DFT code, after the semilocal runs in VASP 6.6.1, with our own scripts for the search, the relaxations and the size correction", "known_error": "As it's run here, against 18 measured levels of s and p elements on a site (13 in Si or Ge), this method was 0.08 eV off on average, or 9% of the gap (36% at worst), and mostly too high, where guessing mid-gap is 32% off. That passed our mark. The tests of the method as it's run here weren't blind: the calculation, and our rules for which values count, were refined after results on those cases had been seen, though nothing was fitted to them."}, "values": {"host_band_gap_eV": 9.56, "stable_charges": [2, 0, -2, -3, -4], "further_charges_may_be_stable": true, "transition_levels": [{"charges": "+2/0", "above_valence_band_eV": 4.98, "below_conduction_band_eV": 4.59}, {"charges": "0/-2", "above_valence_band_eV": 5.88, "below_conduction_band_eV": 3.69}, {"charges": "-2/-3", "above_valence_band_eV": 7.13, "below_conduction_band_eV": 2.44}, {"charges": "-3/-4", "above_valence_band_eV": 7.88, "below_conduction_band_eV": 1.69}]}}, "DD-RSH-CAM": {"method": {"name": "DD-RSH-CAM supercell at one k-point, with the atoms relaxed from where r²SCAN left them after a search in PBEsol, and corrected for its size, with r²SCAN's changes of energy in a larger supercell of 224 atoms", "program": "Our DFT code, after the semilocal runs in VASP 6.6.1, with our own scripts for the search, the relaxations and the size correction", "known_error": "As it's run here, against 16 measured levels of s and p elements on a site (13 in Si or Ge), this method was 0.10 eV off on average, or 10% of the gap (42% at worst), and mostly too high, where guessing mid-gap is 31% off. That passed our mark. It gave no value for 2 more. The tests of the method as it's run here weren't blind: the calculation, and our rules for which values count, were refined after results on those cases had been seen, though nothing was fitted to them."}, "values": {"host_band_gap_eV": 11.66, "stable_charges": [2, 1, 0, -1, -2, -3, -4], "transition_levels": [{"charges": "+2/+1", "above_valence_band_eV": 6.51, "below_conduction_band_eV": 5.16}, {"charges": "+1/0", "above_valence_band_eV": 6.51, "below_conduction_band_eV": 5.15}, {"charges": "0/-1", "above_valence_band_eV": 7.07, "below_conduction_band_eV": 4.6}, {"charges": "-1/-2", "above_valence_band_eV": 7.2, "below_conduction_band_eV": 4.46}, {"charges": "-2/-3", "above_valence_band_eV": 8.54, "below_conduction_band_eV": 3.12}, {"charges": "-3/-4", "above_valence_band_eV": 9.39, "below_conduction_band_eV": 2.27}], "capture_of_a_carrier": {"charge_before": 1, "captures": "hole", "zero_phonon_line_eV": 6.51, "relaxation_energy_eV": 3.03, "mean_phonon_energy_meV": 80, "huang_rhys_factor": 37.8, "classical_barrier_to_nonradiative_capture_eV": 0.99, "emission_peak_if_radiative_eV": 3.47, "emission_width_at_300_K_eV": 1.21}}}}, "agreement": "The functionals r²SCAN, HSE06 and DD-RSH-CAM agree that this defect can turn positive (a donor level) or negative (an acceptor level), but not on its charges: in r²SCAN and HSE06 it is stable at a charge of +2, 0, −2, −3 and −4; in DD-RSH-CAM at +2, +1, 0, −1, −2, −3 and −4. A level counts here however deep it is, and needn't dope the crystal. Further charges may be stable in r²SCAN and HSE06. Of the levels that can be compared, (−3/−4) differs most: r²SCAN, HSE06 and DD-RSH-CAM put it 84%, 82% and 81% of the way up their gaps, and differ by 3% of the gap. These results aren't independent: the hybrids start from r²SCAN's structures and spins, or from each other's, and try no other charge, and r²SCAN takes HSE06's band edges.", "formation_energy_from_the_elements_in_mid_gap": {"about": "The guest comes from its element at 0 K, and any atom that it replaces returns to its own, so no compound limits their chemical potentials. The Fermi level is in the middle of HSE06's gap, and each method has its own lowest charge there. The elements have r²SCAN's structures and magnetic orders in each method, but for weak moments and moves worth under 0.05 eV, and any change that r²SCAN found in a larger supercell is added in each. Unless it's noted otherwise, the r²SCAN and rev-vdW-DF2 values are VASP's, shifted by our DFT code's difference from it on single points in r²SCAN. The HSE06 value comes from the same code and supercells as its levels, with no dispersion forces. The rev-vdW-DF2 value comes from single points in VASP on r²SCAN's structures and spins, at each charge within 0.5 eV of the lowest in r²SCAN. HSE06's and rev-vdW-DF2's formation energies haven't been checked against measurements.", "r²SCAN": {"program": "VASP, shifted towards our DFT code", "charge": 2, "energy_eV": 9.91}, "HSE06": {"program": "our DFT code", "charge": 2, "energy_eV": 9.78, "by_charge_with_fermi_level_at_valence_band_top_eV": {"+2": 0.21, "0": 10.17, "−2": 21.92, "−3": 29.05, "−4": 36.92}}, "rev-vdW-DF2": {"program": "VASP, shifted towards our DFT code", "charge": 2, "energy_eV": 9.72}, "agreement": {"on_the_sign": "they agree", "spread_eV": 0.19, "spread_as_percent_of_the_mean_size": 2}}, "explaining_quantities": {"about": "These are for the first supercell, and the charges that came out stable, except those whose energy is only an estimate. Each functional relaxes from the last one's structure, and stops once it's predicted to gain under 8 meV more (16 in r²SCAN, after its first step), so distances may be a few hundredths of an Å off its own minimum, or still the last one's. One k-point can split bonds that should be equal, by as much as 6% for a soft centre in a narrow gap, and so a splitting of that size doesn't show a real distortion. A guest's move off its site may be false too. Orbitals are Kohn–Sham ones at the supercell's one k-point, which misses the band edges, and count from that functional's own valence-band top with no correction for the cell's charge, so they aren't transition levels. The nearest atoms needn't all be bonded.", "host_band_edges_on_r²SCAN's_structure_with_the_mean_potentials_aligned": {"r²SCAN": {"valence_band_top_eV": 0.0, "conduction_band_bottom_eV": 8.57}, "HSE06": {"valence_band_top_eV": -0.89, "conduction_band_bottom_eV": 8.67}}, "host_static_permittivity_in_r²SCAN_principal_values": [6.7, 6.7, 7.5], "r²SCAN": {"moments_and_shares": "within VASP's atomic spheres", "nearest_atoms_of_the_replaced_atom_Å": {"O": [1.64, 1.64, 1.64, 1.65]}, "by_charge": {"+2": {"nearest_atoms_Å": {"O": [1.42, 1.42, 1.42, 1.43]}, "guest_off_its_site_Å": 0.0, "largest_move_of_a_host_atom_Å": 0.22, "the_cell's_moment_μB": 0, "highest_filled_orbital": {"eV": -0.29, "percent_on_the_guest": 0}, "lowest_empty_orbital": {"eV": 8.42, "percent_on_the_guest": 16}}, "0": {"nearest_atoms_Å": {"O": [1.47, 1.48, 1.48], "Be": [1.9]}, "guest_off_its_site_Å": 0.9, "largest_move_of_a_host_atom_Å": 0.2, "the_cell's_moment_μB": 0, "highest_filled_orbital": {"eV": 2.77, "percent_on_the_guest": 39}, "lowest_empty_orbital": {"eV": 8.56, "percent_on_the_guest": 31}}, "-2": {"nearest_atoms_Å": {"O": [1.28], "Be": [1.66, 1.67, 2.29]}, "guest_off_its_site_Å": 1.71, "largest_move_of_a_host_atom_Å": 0.96, "the_cell's_moment_μB": 0, "highest_filled_orbital": {"eV": 3.8, "percent_on_the_guest": 34}, "lowest_empty_orbital": {"eV": 5.69, "percent_on_the_guest": 52}}, "-3": {"nearest_atoms_Å": {"O": [1.38], "Be": [1.63, 1.64, 1.84]}, "guest_off_its_site_Å": 1.79, "largest_move_of_a_host_atom_Å": 1.16, "the_cell's_moment_μB": 1, "moment_on_the_guest_μB": 0.32, "highest_filled_orbital": {"eV": 4.66, "percent_on_the_guest": 41}, "lowest_empty_orbital": {"eV": 6.7, "percent_on_the_guest": 40}}, "-4": {"nearest_atoms_Å": {"O": [1.46], "Be": [1.64, 1.64, 1.68, 1.72]}, "guest_off_its_site_Å": 1.75, "largest_move_of_a_host_atom_Å": 1.25, "the_cell's_moment_μB": 0, "highest_filled_orbital": {"eV": 3.54, "percent_on_the_guest": 34}, "lowest_empty_orbital": {"eV": 9.19, "percent_on_the_guest": 4}}}}, "HSE06": {"moments_and_shares": "Hirshfeld's and Voronoi's, in our DFT code", "nearest_atoms_of_the_replaced_atom_Å": {"O": [1.64, 1.64, 1.64, 1.65]}, "by_charge": {"+2": {"nearest_atoms_Å": {"O": [1.41, 1.41, 1.41, 1.42]}, "guest_off_its_site_Å": 0.0, "largest_move_of_a_host_atom_Å": 0.24, "the_cell's_moment_μB": 0, "highest_filled_orbital": {"eV": -0.31, "percent_on_the_guest": 0}, "lowest_empty_orbital": {"eV": 9.56, "percent_on_the_guest": 5}}, "0": {"nearest_atoms_Å": {"O": [1.45, 1.45, 1.46], "Be": [1.9]}, "guest_off_its_site_Å": 0.88, "largest_move_of_a_host_atom_Å": 0.21, "the_cell's_moment_μB": 0, "highest_filled_orbital": {"eV": 3.03, "percent_on_the_guest": 41}, "lowest_empty_orbital": {"eV": 9.84, "percent_on_the_guest": 10}}, "-2": {"nearest_atoms_Å": {"O": [1.26], "Be": [1.68, 1.69, 2.28]}, "guest_off_its_site_Å": 1.72, "largest_move_of_a_host_atom_Å": 0.95, "the_cell's_moment_μB": 0, "highest_filled_orbital": {"eV": 3.96, "percent_on_the_guest": 40}, "lowest_empty_orbital": {"eV": 7.11, "percent_on_the_guest": 53}}, "-3": {"nearest_atoms_Å": {"O": [1.36], "Be": [1.65, 1.65, 1.85]}, "guest_off_its_site_Å": 1.79, "largest_move_of_a_host_atom_Å": 1.13, "the_cell's_moment_μB": 1, "moment_on_the_guest_μB": 0.46, "highest_filled_orbital": {"eV": 5.03, "percent_on_the_guest": 46}, "lowest_empty_orbital": {"eV": 7.94, "percent_on_the_guest": 42}}, "-4": {"nearest_atoms_Å": {"O": [1.43], "Be": [1.66, 1.66, 1.69, 1.72]}, "guest_off_its_site_Å": 1.74, "largest_move_of_a_host_atom_Å": 1.24, "the_cell's_moment_μB": 0, "highest_filled_orbital": {"eV": 3.8, "percent_on_the_guest": 39}, "lowest_empty_orbital": {"eV": 10.22, "percent_on_the_guest": 3}}}}, "DD-RSH-CAM": {"moments_and_shares": "Hirshfeld's and Voronoi's, in our DFT code", "nearest_atoms_of_the_replaced_atom_Å": {"O": [1.64, 1.64, 1.64, 1.65]}, "by_charge": {"+2": {"nearest_atoms_Å": {"O": [1.4, 1.4, 1.4, 1.41]}, "guest_off_its_site_Å": 0.0, "largest_move_of_a_host_atom_Å": 0.25, "the_cell's_moment_μB": 0, "highest_filled_orbital": {"eV": -0.34, "percent_on_the_guest": 0}, "lowest_empty_orbital": {"eV": 11.79, "percent_on_the_guest": 3}}, "+1": {"nearest_atoms_Å": {"O": [1.39, 1.39, 1.39, 2.27]}, "guest_off_its_site_Å": 0.31, "largest_move_of_a_host_atom_Å": 0.31, "the_cell's_moment_μB": 1, "moment_on_the_guest_μB": 0.58, "highest_filled_orbital": {"eV": 3.72, "percent_on_the_guest": 48}, "lowest_empty_orbital": {"eV": 10.36, "percent_on_the_guest": 54}}, "0": {"nearest_atoms_Å": {"O": [1.45, 1.45, 1.46], "Be": [1.89]}, "guest_off_its_site_Å": 0.89, "largest_move_of_a_host_atom_Å": 0.22, "the_cell's_moment_μB": 0, "highest_filled_orbital": {"eV": 3.31, "percent_on_the_guest": 41}, "lowest_empty_orbital": {"eV": 12.09, "percent_on_the_guest": 5}}, "-1": {"nearest_atoms_Å": {"O": [1.17], "Be": [1.77, 1.78, 2.32]}, "guest_off_its_site_Å": 1.66, "largest_move_of_a_host_atom_Å": 0.87, "the_cell's_moment_μB": 1, "moment_on_the_guest_μB": 0.39, "highest_filled_orbital": {"eV": 3.16, "percent_on_the_guest": 38}, "lowest_empty_orbital": {"eV": 8.64, "percent_on_the_guest": 35}}, "-2": {"nearest_atoms_Å": {"O": [1.26], "Be": [1.68, 1.69, 2.28]}, "guest_off_its_site_Å": 1.74, "largest_move_of_a_host_atom_Å": 0.93, "the_cell's_moment_μB": 0, "highest_filled_orbital": {"eV": 4.15, "percent_on_the_guest": 42}, "lowest_empty_orbital": {"eV": 9.46, "percent_on_the_guest": 53}}, "-3": {"nearest_atoms_Å": {"O": [1.36], "Be": [1.64, 1.65, 1.91]}, "guest_off_its_site_Å": 1.8, "largest_move_of_a_host_atom_Å": 1.1, "the_cell's_moment_μB": 1, "moment_on_the_guest_μB": 0.49, "highest_filled_orbital": {"eV": 5.43, "percent_on_the_guest": 50}, "lowest_empty_orbital": {"eV": 10.44, "percent_on_the_guest": 42}}, "-4": {"nearest_atoms_Å": {"O": [1.43], "Be": [1.66, 1.66, 1.69, 1.72]}, "guest_off_its_site_Å": 1.75, "largest_move_of_a_host_atom_Å": 1.23, "the_cell's_moment_μB": 0, "highest_filled_orbital": {"eV": 4.18, "percent_on_the_guest": 41}, "lowest_empty_orbital": {"eV": 12.38, "percent_on_the_guest": 2}}}}}, "structure": {"host": {"relaxed_in": "r²SCAN", "relaxed_by": "our DFT code", "cell": {"a": 2.691, "c": 4.371}, "sites": [["Be", "2b", "1/3", "2/3", 0], ["O", "2b", "1/3", "2/3", 0.3777]], "starting_structure": "a measured one from the Crystallography Open Database"}, "defect_in_r²SCAN": {"supercell_vectors_Å": [[6.727, 6.991, 0.0], [-2.691, 9.321, 0.0], [4.036, 2.33, 8.741]], "the_16_nearest_atoms_from_the_guest_by_charge_Å": {"+2": [["O", 0.0, 1.34, -0.49], ["O", 1.17, -0.66, -0.48], ["O", -1.16, -0.67, -0.48], ["O", 0.0, -0.01, 1.43], ["Be", 0.0, 1.64, 2.18], ["Be", -1.42, -0.82, 2.18], ["Be", 1.42, -0.83, 2.18], ["Be", -1.42, 2.34, 0.03], ["Be", -1.31, -2.4, 0.03], ["Be", 2.74, 0.06, 0.03], ["Be", 1.42, 2.35, 0.03], ["Be", 1.33, -2.41, 0.03], ["Be", -2.75, 0.06, 0.03], ["Be", 1.33, -0.77, -2.29], ["Be", -1.33, -0.77, -2.3], ["O", 0.0, 0.0, -2.77]], "0": [["O", 1.25, 0.21, -0.76], ["O", 0.0, 0.76, 1.27], ["O", -1.25, 0.22, -0.76], ["Be", -1.19, -1.48, -0.14], ["Be", 1.2, -1.49, -0.15], ["Be", -1.39, 0.03, 2.0], ["Be", 1.4, 0.03, 1.99], ["O", 0.0, -2.36, -0.81], ["O", -1.36, -1.51, 1.5], ["O", 1.37, -1.51, 1.49], ["O", 0.01, 2.61, -0.82], ["Be", 1.31, 0.13, -2.45], ["Be", -1.31, 0.14, -2.46], ["Be", 2.68, 0.94, -0.21], ["Be", -2.68, 0.94, -0.2], ["Be", 0.0, -2.27, 2.01]], "-2": [["O", -0.83, -0.23, 0.94], ["Be", 1.27, 0.82, 0.69], ["Be", -0.32, -0.03, -1.64], ["Be", -1.94, 0.86, 0.86], ["O", 1.07, 0.82, -2.09], ["O", 2.54, 0.02, 0.15], ["Be", -0.39, -0.05, 2.55], ["O", 1.14, -2.34, 0.1], ["O", 1.06, 2.38, 0.16], ["O", -0.33, -1.58, -2.11], ["O", 1.06, 0.82, 2.34], ["O", -1.69, 0.81, -2.06], ["Be", 2.39, 0.03, -1.49], ["O", -1.67, 2.33, 0.19], ["Be", 2.34, -1.53, 0.68], ["Be", 1.01, -2.3, -1.45]], "-3": [["O", -0.66, -0.69, 0.99], ["Be", -0.2, -0.13, -1.61], ["Be", 1.31, 0.75, 0.64], ["Be", -1.57, 0.64, 0.7], ["Be", -0.21, -0.22, 2.43], ["O", 1.22, 0.69, -2.11], ["O", 1.25, 2.31, 0.13], ["O", 2.64, -0.11, 0.13], ["O", 1.22, 0.68, 2.31], ["O", -1.52, 2.25, 0.14], ["O", -0.17, -1.7, -2.12], ["O", -1.55, 0.7, -2.15], ["O", 1.33, -2.52, 0.09], ["O", -2.9, -0.07, 0.09], ["Be", 2.52, -0.1, -1.5], ["Be", 1.23, 2.24, -1.53]], "-4": [["O", 0.0, -1.04, -1.03], ["Be", 1.45, 0.68, 0.37], ["Be", -1.44, 0.69, 0.38], ["Be", 0.0, 0.31, -1.66], ["Be", 0.0, -0.27, 1.7], ["O", 1.42, 0.69, 2.03], ["O", -1.42, 0.69, 2.05], ["O", 1.42, 2.27, -0.13], ["O", -1.4, 2.28, -0.14], ["O", -2.75, -0.12, -0.16], ["O", 2.75, -0.16, -0.16], ["O", 0.0, -1.73, 2.21], ["O", 1.4, 0.71, -2.36], ["O", -1.38, 0.72, -2.37], ["Be", 1.14, -2.16, -1.59], ["Be", -1.15, -2.15, -1.6]]}}}, "notes": {"on all the methods": ["Charges from +2 to −4 were calculated, in a supercell of 104 atoms whose images lie 9.7 Å apart. There, at one mean-value k-point, away from Γ, VASP relaxed 124 defect structures with PBEsol, and then, with r²SCAN, the best at each charge that the defect held. A relaxation stops, often at its first step in the second functional, once it is predicted to gain under 4 meV more in the first or 8 meV in the second (16 after its first step), and that gain is counted. One that runs out of steps may have up to 50 meV left. The size correction (after Kumagai and Oba) uses a static permittivity of 6.7 to 7.5 by axis. Of the structures in PBEsol, 76 began from random distortions, at charges of +2, +1, 0, −1, −2, −3 and −4. Where PBEsol left other forms near the best there, the lowest few were relaxed in r²SCAN too. Last, 16 in PBEsol began from the best structure of a nearby charge. That stage, with its finds carried to nearby charges, lowered the first supercell's own state by 0.12 eV at −4. Since the first supercell's size can decide between close structures, one more of them, at a charge of 0, was relaxed in r²SCAN in a larger one too. No clearly lower state came of that.", "Only the nearest neighbours are listed, so longer bonds may be left out.", "Every value leaves out spin–orbit coupling, which in r²SCAN hardly changes the host's gap.", "The host was relaxed with its symmetry kept. On a coarser k-mesh that both codes took, VASP's gap with the supercell's PAW files differs from our DFT code's in HSE06 by +0.000 eV (+0.0%), and in DD-RSH-CAM by −0.006 eV (−0.1%).", "DD-RSH-CAM's share of exact exchange comes from the electronic permittivity in r²SCAN, and wasn't made self-consistent. Fitted to the screening in the random-phase approximation on r²SCAN's bands, its inverse range is 1.55 Å⁻¹.", "The search can still miss a lower structure. In 91 settled defects of a random sample, twelve further random starting structures at each charge that they held lowered the least energy at some Fermi level by over 0.1 eV in 11, in r²SCAN's first supercell. The median of those falls was 0.4 eV (17% of the gap), and the largest 1.9 eV. Counting unstable charges too, 27 of 424 states fell by over 0.1 eV. This record's values include no such further random structures.", "At a charge of −4, the stage with random starts replaced the search's earlier state, for a gain of under 0.5 eV. That earlier state didn't go on to any larger supercell or hybrid, where it could be the lower. ", "To scale any error here, 0.1 eV is 1% of this crystal's gap in HSE06. The tests and other runs of ours that the methods' notes cite mostly used earlier builds of the programs."], "on r²SCAN": ["Aligned by the mean electrostatic potential, HSE06's valence-band top lies 0.89 eV below r²SCAN's, and its conduction-band bottom 0.10 eV above r²SCAN's, whose gap is 8.57 eV with the supercell's settings. Unless it is said below, a deep level stays put while those edges move, so its depth changes by that edge's shift.", "With r²SCAN, VASP also relaxed the states that are stable or nearly so in a larger supercell, of 224 atoms whose images lie 12.5 Å apart, and corrected them likewise. That changed their energies by −0.07 eV at +2, 0.00 eV at +1, −0.05 eV at 0, −0.09 eV at −1, −0.15 eV at −2, −0.38 eV at −3 and −0.32 eV at −4. The results include those changes, while the structures and the relaxation that follows a capture are the first cell's. Any other charge takes the change of the nearest one that was repeated. Counting from the valence-band top, the first cell alone gave (+2/+1) at 4.96 eV; (+1/0) at 5.05 eV; (0/−2) at 6.03 eV; (−2/−3) at 7.38 eV; (−3/−4) at 7.95 eV. A still larger cell might move (−2/−3) by up to as much again, either way.", "The level (+2/0) takes more than one electron at once, but there the charge +1 lies 0.01 eV higher, so near that a negative U isn't shown. The level (0/−2) takes more than one electron at once, but there the charge −1 lies 0.01 eV higher, so near that a negative U isn't shown.", "At a charge of +2, it has 4 O at 1.43 Å, where Be had 4 O at 1.64 Å. At a charge of 0, it has 3 O at 1.48 Å, where Be had 4 O at 1.64 Å (of which 1 O is now 2.74 Å away), and lies 0.9 Å off the site. At a charge of −2, it has 1 O at 1.28 Å, where Be had 4 O at 1.64 Å (of which 3 O are now 2.60 to 3.14 Å away), and lies 1.7 Å off the site, and one O atom has moved 1.0 Å off its site. At a charge of −3, with one unpaired electron and 75% of the atoms' spin on one C and one O, it has 1 O at 1.38 Å and 2 Be at 1.63 Å, where Be had 4 O at 1.64 Å (of which 3 O are now 2.85 to 3.38 Å away), and lies 1.8 Å off the site, and one O atom has moved 1.2 Å off its site. At a charge of −4, it has 1 O at 1.46 Å and 4 Be at 1.64 to 1.72 Å, where Be had 4 O at 1.64 Å (of which 3 O are now 2.81 to 3.07 Å away), and lies 1.7 Å off the site, and one O atom has moved 1.3 Å off its site.", "At a charge of 0 the defect can capture a hole from the valence-band top, which frees 5.00 eV. The atoms then move, by 2.7 amu^½ Å in mass-weighted distance, and give 2.79 eV to phonons, so the emission peaks at 2.22 eV. Of that relaxation, 0.42 eV is the correction for the cell's size, mostly for the ions' polarisation beyond it. The motion and its forces are only those within the cell. By the forces that set off that motion, the phonons' mean energy is 98 meV, and so the Huang–Rhys factor is 28. That makes the band 1.23 eV wide at half its height in the cold, and 1.26 eV at 300 K. The two states' parabolas cross 0.44 eV up, which is the classical barrier to capture without light. Any error in HSE06's gap passes into these energies. This capture is at the level (+1/0), 5.00 eV above the valence-band top and 4.56 eV below the conduction-band bottom. That isn't among the levels above, since the state at a charge of +1 misses being stable by 0.01 eV where it comes nearest. In that state, with one unpaired electron and 67% of the atoms' spin on one C, it has 3 O at 1.41 Å, where Be had 4 O at 1.64 Å (of which 1 O is now 2.21 Å away), and lies 0.3 Å off the site. Stiff modes rule the phonons' mean energy, so the Huang–Rhys factor is a lower bound. The hole is taken from its band's edge, though by this method it first traps itself in this crystal, by 0.62 eV, which would lower the zero-phonon line by as much. In our tests of an earlier version of this method in GaN, emission peaks were 0.15 to 0.9 eV too low, or 4 to 26% of its gap.", "O₂ is taken as no richer than at 1000 K and 1 bar, and all else is at 0 K. With the Fermi level less than 1.72 eV above the valence-band top, or less than 1.14 eV below the conduction-band bottom, its energy is below zero, so it would form until it had pushed the Fermi level back.", "The size correction reaches 4.7 eV in the first supercell, so the energy at a charge of −3 and −4 is less sure. HSE06 often makes so wide a gap too narrow, by a few tenths of an eV or, in the widest, by over 2 eV, so levels may lie further from one edge or both than is given, and one just inside the true gap may be missed. The edges' error also passes into the formation energies of charged states, and of those with a shallow or localised carrier.", "The chemical potentials rest on energies at 0 K in r²SCAN, by our DFT code, of the elements, the host and any competing phases, each relaxed within its symmetry and searched for lower magnetic states in small cells. Those phases were picked from lists of known and predicted crystals by earlier calculations and learned potentials' estimates, so one may have been missed. Unmeasured cells that seem to be only the host with a little of the guest weren't counted.", "The potentials depend on a compound of which our lists have no measured structure. If it isn't really so stable, the defect would usually cost less."], "on HSE06": ["Our DFT code then relaxed the perfect cell and seven of the defect's structures in HSE06, on the same lattice. The perfect cell's atoms hardly moved. The valence-band top and the gap of 9.56 eV are HSE06's by our DFT code for the crystal's own cell, whose atoms were relaxed likewise, but on a k-mesh and with its symmetry kept. That hardly changed the gap.", "At each structure's end our DFT code searched for a lower electronic state, with the net spin free. The atoms were held in that search, so it can miss a state that is lower only once they have moved. For the states that count it found none more than 0.03 eV lower.", "With r²SCAN, VASP also relaxed the states that are stable or nearly so in a larger supercell, of 224 atoms whose images lie 12.5 Å apart, and corrected them likewise. That changed their energies by −0.07 eV at +2, 0.00 eV at +1, −0.05 eV at 0, −0.09 eV at −1, −0.15 eV at −2, −0.38 eV at −3 and −0.32 eV at −4. HSE06 wasn't run in that cell, and its energies at those charges are given the same changes. A still larger cell might move a level by up to as much again, either way. Any other charge takes the change of the nearest one that was repeated.", "As the Fermi level rises through the gap, the defect's charge goes from +2 to 0, then −2, then −3, then −4. (+2/0) lies 4.98 eV above the valence-band top and 4.59 eV below the conduction-band bottom. It takes more than one electron at once (negative U), and there the charge +1 lies 0.12 eV higher. (0/−2) lies 5.88 eV above the valence-band top and 3.69 eV below the conduction-band bottom. It takes more than one electron at once, but there the charge −1 lies 0.07 eV higher, so near that a negative U isn't shown. (−2/−3) lies 7.13 eV above the valence-band top and 2.44 eV below the conduction-band bottom. (−3/−4) lies 7.88 eV above the valence-band top and 1.69 eV below the conduction-band bottom.", "Counting from the valence-band top, the study from r²SCAN's energies, in the same gap, has (+2/0) at 5.02 eV; (0/−2) at 5.98 eV; (−2/−3) at 7.16 eV; (−3/−4) at 8.01 eV.", "At a charge of +2, it has 4 O at 1.41 Å, where Be had 4 O at 1.64 Å. At a charge of 0, it has 3 O at 1.45 Å, where Be had 4 O at 1.64 Å (of which 1 O is now 2.73 Å away), and lies 0.9 Å off the site. At a charge of −2, it has 1 O at 1.26 Å, where Be had 4 O at 1.64 Å (of which 3 O are now 2.63 to 3.14 Å away), and lies 1.7 Å off the site, and one O atom has moved 0.9 Å off its site. At a charge of −3, with one unpaired electron and 66% of the atoms' spin on one C and one O, it has 1 O at 1.36 Å and 2 Be at 1.65 Å, where Be had 4 O at 1.64 Å (of which 3 O are now 2.85 to 3.36 Å away), and lies 1.8 Å off the site, and one O atom has moved 1.1 Å off its site. At a charge of −4, it has 1 O at 1.43 Å and 4 Be at 1.66 to 1.72 Å, where Be had 4 O at 1.64 Å (of which 3 O are now 2.80 to 3.05 Å away), and lies 1.7 Å off the site, and one O atom has moved 1.2 Å off its site.", "The defect's own relaxation in HSE06 gained 0.02 eV at +2, 0.02 eV at +1, 0.03 eV at 0, 0.02 eV at −1, 0.02 eV at −2, 0.04 eV at −3 and 0.03 eV at −4.", "The following capture's numbers are only for information, and aren't settled, since one of its two states isn't counted as stable. At a charge of 0 the defect can capture a hole from the valence-band top, which frees 4.86 eV. The atoms then move, by 2.6 amu^½ Å in mass-weighted distance, and give 2.73 eV to phonons, so the emission peaks at 2.13 eV. Of that relaxation, 0.43 eV is the correction for the cell's size, mostly for the ions' polarisation beyond it. The motion and its forces are only those within the cell. By the forces that set off that motion, the phonons' mean energy is 103 meV, and so the Huang–Rhys factor is 27. That makes the band 1.25 eV wide at half its height in the cold, and 1.27 eV at 300 K. The two states' parabolas cross 0.42 eV up, which is the classical barrier to capture without light. Any error in HSE06's gap passes into these energies. This capture is at the level (+1/0), 4.86 eV above the valence-band top and 4.71 eV below the conduction-band bottom. That isn't among the levels above, since the state at a charge of +1 misses being stable by 0.12 eV where it comes nearest. In that state, with one unpaired electron and 55% of the atoms' spin on one C, it has 3 O at 1.39 Å, where Be had 4 O at 1.64 Å (of which 1 O is now 2.22 Å away), and lies 0.3 Å off the site.", "HSE06 often makes so wide a gap too narrow, by a few tenths of an eV or, in the widest, by over 2 eV, so levels may lie further from one edge or both than is given, and one just inside the true gap may be missed."], "on DD-RSH-CAM": ["Our DFT code then relaxed the perfect cell and seven of the defect's structures in DD-RSH-CAM, on the same lattice. The perfect cell's atoms hardly moved. The valence-band top and the gap of 11.66 eV are DD-RSH-CAM's by our DFT code for the crystal's own cell, whose atoms were relaxed likewise, but on a k-mesh and with its symmetry kept. That narrowed the gap by 0.01 eV. DD-RSH-CAM's share of exact exchange falls from 100% at short range to 34% at long range, which is the inverse of the crystal's electronic permittivity, and is half way between at 0.3 Å.", "At each structure's end our DFT code searched for a lower electronic state, with the net spin free. The atoms were held in that search, so it can miss a state that is lower only once they have moved. For the states that count it found none more than 0.03 eV lower.", "With r²SCAN, VASP also relaxed the states that are stable or nearly so in a larger supercell, of 224 atoms whose images lie 12.5 Å apart, and corrected them likewise. That changed their energies by −0.07 eV at +2, 0.00 eV at +1, −0.05 eV at 0, −0.09 eV at −1, −0.15 eV at −2, −0.38 eV at −3 and −0.32 eV at −4. DD-RSH-CAM wasn't run in that cell, and its energies at those charges are given the same changes. A still larger cell might move a level by up to as much again, either way. Any other charge takes the change of the nearest one that was repeated.", "As the Fermi level rises through the gap, the defect's charge goes from +2 to +1, then 0, then −1, then −2, then −3, then −4. (+2/+1) lies 6.51 eV above the valence-band top and 5.16 eV below the conduction-band bottom. (+1/0) lies 6.51 eV above the valence-band top and 5.15 eV below the conduction-band bottom. (0/−1) lies 7.07 eV above the valence-band top and 4.60 eV below the conduction-band bottom. (−1/−2) lies 7.20 eV above the valence-band top and 4.46 eV below the conduction-band bottom. (−2/−3) lies 8.54 eV above the valence-band top and 3.12 eV below the conduction-band bottom. (−3/−4) lies 9.39 eV above the valence-band top and 2.27 eV below the conduction-band bottom.", "Counting from the valence-band top, the study from r²SCAN's energies, in HSE06's gap of 9.6 eV, has (+2/0) at 5.02 eV; (0/−2) at 5.98 eV; (−2/−3) at 7.16 eV; (−3/−4) at 8.01 eV. That puts (+2/0) 4.55 eV, (0/−2) 3.59 eV, (−2/−3) 2.41 eV and (−3/−4) 1.55 eV below HSE06's conduction-band bottom.", "At a charge of +2, it has 4 O at 1.40 Å, where Be had 4 O at 1.64 Å. At a charge of +1, with one unpaired electron and 58% of the atoms' spin on one C, it has 3 O at 1.39 Å, where Be had 4 O at 1.64 Å (of which 1 O is now 2.27 Å away), and lies 0.3 Å off the site. At a charge of 0, it has 3 O at 1.45 Å, where Be had 4 O at 1.64 Å (of which 1 O is now 2.75 Å away), and lies 0.9 Å off the site. At a charge of −1, with one unpaired electron and 71% of the atoms' spin on one C and one O, it has 1 O at 1.17 Å, where Be had 4 O at 1.64 Å (of which 3 O are now 2.58 to 3.04 Å away), and lies 1.7 Å off the site, and one O atom has moved 0.9 Å off its site. At a charge of −2, it has 1 O at 1.26 Å, where Be had 4 O at 1.64 Å (of which 3 O are now 2.66 to 3.16 Å away), and lies 1.7 Å off the site, and one O atom has moved 0.9 Å off its site.", "The defect's own relaxation in DD-RSH-CAM gained 0.06 eV at +2, 0.07 eV at +1, 0.06 eV at 0, 0.08 eV at −1, 0.07 eV at −2, 0.11 eV at −3 and 0.06 eV at −4.", "At a charge of +1 the defect can capture a hole from the valence-band top, which frees 6.51 eV. The atoms then move, by 3.0 amu^½ Å in mass-weighted distance, and give 3.03 eV to phonons, so the emission peaks at 3.47 eV. Of that relaxation, 0.42 eV is the correction for the cell's size, mostly for the ions' polarisation beyond it. The motion and its forces are only those within the cell. By the forces that set off that motion, the phonons' mean energy is 80 meV, and so the Huang–Rhys factor is 38. That makes the band 1.16 eV wide at half its height in the cold, and 1.21 eV at 300 K. The two states' parabolas cross 0.99 eV up, which is the classical barrier to capture without light. Any error in DD-RSH-CAM's gap passes into these energies. Stiff modes rule the phonons' mean energy, so the Huang–Rhys factor is a lower bound. This hybrid's light, as it's calculated here, wasn't checked against measurement.", "The charges +1 and −1 are stable by 0.06 eV at most, which is within this method's error, so they may not all be stable. In our tests on oxides of Zn, Cd or main-group metals, DD-RSH-CAM's gap was usually wider than the measured one, in nine of them by 0.7 eV on average. So this gap may be too wide, and levels may lie nearer one edge or both than is given.", "The search can miss holes that are trapped on separate anions, and the hybrid was given a further start for them only where its notes say so, on one choice of atoms. So a state with several holes may lie lower than any here, by some tenths of an eV or more, which would move or add levels on the valence band's side."]}, "run_times": ["HSE06 single point, with a search for lower states, in our DFT code, 2 runs (104 atoms): 123 to 205 s each on 8 vCPUs (AMD EPYC).", "HSE06 relaxation, with a search for lower states, in our DFT code, 9 runs (104 atoms): 90 to 878 s each on 8 vCPUs (AMD EPYC, Intel Xeon).", "HSE06 band edges of the host in our DFT code, 2 runs (4 atoms): 5 to 6 s each on 16 vCPUs (AMD EPYC).", "HSE06 relaxation of the host's own cell in our DFT code (4 atoms): 7 s on 8 vCPUs (AMD EPYC).", "DD-RSH-CAM single point, with a search for lower states, in our DFT code, 2 runs (104 atoms): 106 to 230 s each on 8 vCPUs (AMD EPYC).", "DD-RSH-CAM relaxation, with a search for lower states, in our DFT code, 8 runs (104 atoms): 180 to 1,279 s each on 8 vCPUs (AMD EPYC, Intel Xeon).", "DD-RSH-CAM band edges of the host in our DFT code (4 atoms): 6 s on 16 vCPUs (AMD EPYC).", "DD-RSH-CAM relaxation of the host's own cell in our DFT code (4 atoms): 14 s on 8 vCPUs (AMD EPYC).", "DD-RSH-CAM band edges of the host in our DFT code (4 atoms): 28 s on 8 vCPUs (Intel Xeon).", "HSE06 single point of a reference in our DFT code, 2 runs (2 to 4 atoms): 10 to 24 s each on 8 vCPUs (AMD EPYC).", "r²SCAN single point, with a search for lower states, in our DFT code, 6 runs (104 atoms): 38 to 190 s each on 8 vCPUs (AMD EPYC, Intel Xeon).", "r²SCAN single point of a reference in our DFT code, 2 runs (2 to 4 atoms): 3 to 4 s each on 8 vCPUs (AMD EPYC).", "G₀W₀ of the host in our DFT code (4 atoms): 12 s on 16 vCPUs (Intel Xeon).", "G₀W₀ of a doped supercell in our DFT code, 4 runs (104 atoms): 52 to 115 s each on 16 vCPUs (Intel Xeon)."]}